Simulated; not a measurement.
{"property": "capture of carriers at a defect's level", "host": "diamond", "formula": "C", "space_group": "Fd-3m", "defect": "an interstitial B", "symbol": "B_i", "level": "(+1/0)", "series": ["Capture at the levels of B_i in diamond", "Capture at the (+1/0) level of B_i in diamond, alone and with a neighbouring defect", "Capture at the (+1/0) level of interstitials in diamond", "Capture at the (+1/0) level of interstitial B, in several hosts"], "method": "Every value is calculated by DFT, and not measured, in our plane-wave PAW DFT code. Each is under its method's name: the screened hybrid HSE06; DD-r²SCAN, which is r²SCAN with a share of 1/ε∞ = 0.173 of unscreened exact exchange; the middle-range hybrid HISS; or plain r²SCAN, whose gap is too narrow. The cell has 216 sites, on r²SCAN's lattice, with a shifted 2×2×2 k-mesh and smooth cutoffs centred on 390 eV (HSE06, DD-r²SCAN, HISS and r²SCAN). Each charge's start came from a search of many sites, shapes and spins in r²SCAN and HSE06. HSE06 relaxed those starts. To find two states that a downhill path joins, one charge's structure is then given the other charge and relaxed. Each method relaxed both states at those spins, and followed each along the line through the minima, with closed shells kept unpolarised. Lower electronic states were searched for at both minima's structures, and not at the other points. The points take a looser SCF tolerance than the default, which moved a test's energy by under 0.2 meV. Where the carrier leaves its orbital on the defect, the difference of the two curves is extended as a straight line. Levels have Kumagai and Oba's correction (Phys. Rev. B 89, 195205), and count from that method's own band edges. Cross-sections follow Alkauskas, Yan and Van de Walle (Phys. Rev. B 90, 075202), on each method's anharmonic curves. All take HSE06's electron–phonon coupling with the bands within 26 meV of the edge, uncorrected for the cell's charge, and a point charge's Sommerfeld factor at HSE06's harmonic mean mass. That analysis is by our own code. There is no spin–orbit coupling, dispersion term, vibrational entropy or narrowing of the gap by vibrations.", "lab_check": {"result": "This kind missed most of the marks that were set before it was compared with measurements. Only its levels passed. The figures are HSE06's, mostly for Si, Ge and GaN, and no gate oxide or silicon nitride was checked.", "levels": "Passed in HSE06 and DD-r²SCAN, and missed in the other two. 55 of 57 were found, and missed by 0.13 eV on average (10% of the gap), and by up to 0.67. DD-r²SCAN's missed by 0.13, HISS's by 0.18 and r²SCAN's by 0.28. Differences within a host missed by 0.14 eV, which is 90% of their mean size, though those over 0.2 eV had the right sign in 93% of pairs. The only three in oxides (Ga₂O₃ and ZnO) were all about 0.4 eV too shallow (34 to 71% of their depth). HSE06's gaps of GaN and AlN are 8% too narrow, and the other hybrids' 5 to 16% too wide. Oxides' gaps may be further off.", "relaxation_energies": "Missed. 20 were too large by 0.17 eV on average (53% of the measured mean), as an offset and not a factor, and the other hybrids' were larger still. In GaN about 0.07 eV of that comes from how the measured ones are defined. Changes within a host were good to 28%, and those over 0.1 eV had the right sign in 96% of pairs. Ten phonon energies were 37% too low, largely as they leave out the ions beyond the cell.", "light": "Missed. All 16 energies were too low, by 0.45 eV on average (17%; DD-r²SCAN's missed by 12% and HISS's by 11%) and by up to 1.3 in ZnO, though changes over 0.2 eV within a host all had the right sign. Ten widths in GaN were within 11% on average, but their order was unreliable.", "cross_sections": "Missed badly. 30 of 44 got a value. The 16 that release under three times their relaxation energy were off by a median factor of 10, and by up to 10⁵. The other 14 were off by a median factor of about 6,000, and by up to 10¹⁰ or more, nearly all too low, as were all 7 at attractive centres.", "barriers": "Missed. The cross-sections' own had a value for only 11, which missed by 0.02 eV on average, or as much as their size. Of the 16 classical barriers on the curves, 8 were under 0.1 eV, and the rest were 0.12 to 2.3 eV. So a high barrier or a small cross-section here doesn't show that the real capture is slow."}, "known_error": "A random sample, of 69 levels of 25 defects, was repeated in HSE06 in a cell about twice as large, at one k-point. In gaps over 2 eV the levels moved by 0.3% of the gap on average, the relaxation energies by 1.5% of their mean and the barriers by 5% of theirs. In narrower gaps those were 1.3%, 7% and 27%, the last mostly in a few cases. Cross-sections typically moved under twofold, but at worst by over 10⁵ (in Ge). By the later, fuller set of those repeats, about one in nine distances between the minima, and one in seven Huang–Rhys factors, moved by 10% or more. Searching 26 crossings in all coordinates changed their barriers by about 20% of their mean, and lowered 5 by over 0.1 eV. In a small cell, VASP's HSE06 repeated 172 sums of the two relaxation energies to 0.3% of their mean in the wider gaps, and to 0.5% in the narrower. In one more it ended in another electronic state, and was 55% higher. A barrier that rests on an extended curve is rough. Searching 47 defects again, with three times the random moves, found a state that was over 0.1 eV lower at 5 of their 154 stable charges (3%), all in oxides.", "definitions": "Q is the mass-weighted distance along the straight line from the higher charge's minimum (x = 0) to the lower's (x = 1). A charge's relaxation energy is its energy at the other's structure above its own minimum. Its phonon energy is from the cell's curvature along Q about that minimum, and its Huang–Rhys factor counts the phonons in its relaxation. A barrier on the curves is the least classical energy at which the two states meet, with the carrier at its band's edge. Tunnelling or a crossing off the line can make a real activation energy far lower, and a repulsive centre's field adds to it. Marcus's is (released − λ)²/4λ, for the mean relaxation energy λ, where the two are within twofold. A capture is inverted if it releases more than the final charge's relaxation energy. Light's energies are vertical ones, between the level and that band's edge. They're given where they lie in the gap and both charges keep the carrier on the defect, and don't show that it glows. A width is at half height, for a Gaussian. It takes one vibration along the line for all those in the cell, and so is narrower than they would give wherever soft and stiff ones both take part. A cross-section is for direct capture by many phonons alone, into one final structure, and is the coefficient over √(3kT/m), with the density-of-states mass. It leaves out capture through excited or hydrogen-like states, other vibrations, Auger capture and light, so a real one can be far larger. The carrier is taken to be in its band, though many oxides trap holes by themselves. A host's atom between the sites, with an empty site beside it, has sometimes just swung aside by about 1 Å, with its bonds whole. A small v is a vacancy.", "notes_with_values_in_HSE06_unless_they_name_another_method": ["Some of these results are doubtful; see the notes after them."], "band_gap_eV": {"HSE06": 5.29, "DD-r²SCAN": 5.59, "HISS": 6.02, "r²SCAN": 4.36}, "level_above_valence_band_eV": {"HSE06": 1.17, "DD-r²SCAN": 1.18, "HISS": 1.33, "r²SCAN": 0.71}, "distance_between_the_minima_u½Å": {"HSE06": 0.47, "DD-r²SCAN": 0.37, "HISS": 0.45, "r²SCAN": 0.36}, "longest_move_of_an_atom_Å": {"HSE06": 0.09, "DD-r²SCAN": 0.04, "HISS": 0.08, "r²SCAN": 0.04}, "states": [{"charge": 1, "net_spin_μB": 0, "structure_in_HSE06": "One B lies on a 4-fold site of C, with 5 C at 1.50 to 1.90 Å. One C lies 0.71 Å from a 4-fold site of C, with 2 C at 1.26 to 1.35 Å and 1 B at 1.50 Å. Those two atoms are 1.50 Å apart. Of the host's other atoms, these have drawn apart: C–C from 1.54 to 2.30 Å.", "relaxation_energy_eV": {"HSE06": 0.18, "DD-r²SCAN": 0.13, "HISS": 0.17, "r²SCAN": 0.12}, "phonon_energy_meV": {"HSE06": 83, "DD-r²SCAN": 88, "HISS": 85, "r²SCAN": 87}, "Huang_Rhys_factor": {"HSE06": 2.2, "DD-r²SCAN": 1.4, "HISS": 2.0, "r²SCAN": 1.4}}, {"charge": 0, "net_spin_μB": 1, "structure_in_HSE06": "One B lies on a 4-fold site of C, with 5 C at 1.54 to 1.89 Å. One C lies 0.71 Å from a 4-fold site of C, with 2 C at 1.25 to 1.35 Å and 1 B at 1.54 Å. Those two atoms are 1.54 Å apart. Of the host's other atoms, these have drawn apart: C–C from 1.54 to 2.33 Å.", "relaxation_energy_eV": {"HSE06": 0.13, "DD-r²SCAN": 0.13, "HISS": 0.13, "r²SCAN": 0.12}, "phonon_energy_meV": {"HSE06": 70, "DD-r²SCAN": 87, "HISS": 74, "r²SCAN": 87}, "Huang_Rhys_factor": {"HSE06": 1.8, "DD-r²SCAN": 1.4, "HISS": 1.8, "r²SCAN": 1.4}}], "electron_capture": {"reaction": "B_i(+1) + e⁻ → B_i(0)", "centre": "attractive", "energy_released_eV": {"HSE06": 4.13, "DD-r²SCAN": 4.41, "HISS": 4.69, "r²SCAN": 3.65}, "barrier_rests_on_an_extended_curve_in": "DD-r²SCAN and r²SCAN", "barrier_on_the_curves_eV": {"HSE06": "not found, as the level stops moving", "DD-r²SCAN": "over 2.5", "HISS": "not found, as the level stops moving", "r²SCAN": "over 2.5"}, "Marcus's_barrier_eV": {"HSE06": "over 2.5", "DD-r²SCAN": "over 2.5", "HISS": "over 2.5", "r²SCAN": "over 2.5"}, "emitted_light_eV": {"HSE06": 4.0, "DD-r²SCAN": 4.28, "HISS": 4.56, "r²SCAN": 3.53}, "its_width_at_0_K_eV": {"HSE06": 0.2, "DD-r²SCAN": 0.25, "HISS": 0.21, "r²SCAN": 0.24}, "absorbed_light_that_frees_the_carrier_eV": {"HSE06": 4.3, "DD-r²SCAN": 4.53, "HISS": 4.86, "r²SCAN": 3.77}, "doubts_on_the_cross_section": "An attractive centre often captures much faster through its hydrogen-like states.", "direct_multiphonon_cross_section_at_300_K_cm²": {"DD-r²SCAN": "under 1e-24", "r²SCAN": "under 1e-24"}, "in_HSE06": {"coupling_eV_per_u½Å": 0.11, "coupling_taken_at": "B_i(0)", "Sommerfeld_factor_at_300_K": 17.0}}, "hole_capture": {"reaction": "B_i(0) + h⁺ → B_i(+1)", "centre": "neutral", "energy_released_eV": {"HSE06": 1.17, "DD-r²SCAN": 1.18, "HISS": 1.33, "r²SCAN": 0.71}, "barrier_on_the_curves_eV": {"DD-r²SCAN": "over 2.5"}, "Marcus's_barrier_eV": {"HSE06": 1.71, "DD-r²SCAN": 2.19, "HISS": 2.29, "r²SCAN": 0.74}, "emitted_light_eV": {"HSE06": 0.99, "DD-r²SCAN": 1.05, "HISS": 1.15, "r²SCAN": 0.59}, "its_width_at_0_K_eV": {"HSE06": 0.3, "DD-r²SCAN": 0.25, "HISS": 0.3, "r²SCAN": 0.24}, "absorbed_light_that_frees_the_carrier_eV": {"HSE06": 1.29, "DD-r²SCAN": 1.3, "HISS": 1.46, "r²SCAN": 0.83}, "doubts_on_the_cross_section": "In HSE06 the capture releases over three times its relaxation energy, where one vibration gives far too little, and other routes usually take over.", "direct_multiphonon_cross_section_at_300_K_cm²": {"HSE06": 9.8e-21, "DD-r²SCAN": 4.4e-23, "HISS": 3.8e-22, "r²SCAN": 7e-19}, "its_range_among_the_hybrids_in_decades": 2.3, "in_HSE06": {"coupling_eV_per_u½Å": 0.025, "coupling_taken_at": "B_i(+1)", "Sommerfeld_factor_at_300_K": 1.0, "coefficient_at_300_K_cm³_per_s": 1.5e-13, "cross_section_cm²": {"150 K": 7.7e-21, "450 K": 2.1e-20}, "its_activation_energy_near_300_K_eV": 0.03}}, "agreement_between_methods": {"the_level_lies": {"in the gap's lower half": "HSE06, DD-r²SCAN, HISS and r²SCAN"}, "the_lower_barrier_on_the_curves_is": {"neither, within 0.05 eV or both too high": "DD-r²SCAN", "the hole's": "r²SCAN"}, "the_electron's_capture_is": {"inverted": "HSE06, DD-r²SCAN, HISS and r²SCAN"}, "the_hole's_capture_is": {"inverted": "HSE06, DD-r²SCAN, HISS and r²SCAN"}, "range_of_λ_among_the_hybrids_as_percent_of_its_mean": 18}, "atoms_in_HSE06": {"orbital_that_takes_the_carrier": "By Löwdin's projections at x = 0.5 and one k-point, which can make like atoms differ, it has 60% on C1 (mostly p), and 2% on the half of the atoms that is furthest from the defect.", "bonds_and_near_distances_that_change_most_Å_from_+1_to_0": ["B1–C1 1.498 → 1.542", "C3–C7 1.530 → 1.496", "C9–C10 1.508 → 1.487", "C5–B1 1.587 → 1.570", "C4–B1 1.587 → 1.571", "C3–C8 1.529 → 1.513"], "columns": "atom | place at x = 0, in Å from the defect's middle | move to x = 1, in Å | moments at x = 0 and 1, in μB", "nearest_atoms": ["C1 | -0.52 0.52 -0.15 | 0.03 0.08 -0.01 | 0.00 0.47", "B1 | 0.52 -0.52 0.15 | 0.01 0.00 0.00 | 0.00 0.04", "C2 | -0.29 0.29 -1.37 | 0.00 0.00 0.01 | 0.00 0.05", "C6 | 1.38 -1.38 -0.91 | 0.00 0.00 0.01 | 0.00 0.00", "C7 | -2.27 0.41 1.05 | -0.01 0.02 0.00 | 0.00 0.03", "C8 | -0.41 2.27 1.05 | -0.03 0.01 0.01 | 0.00 0.04", "C9 | 0.57 1.31 -1.89 | 0.01 -0.03 -0.02 | 0.00 0.04", "C10 | 1.45 0.40 -2.71 | 0.01 0.00 -0.01 | 0.00 0.01"]}, "curves_in_HSE06": {"columns": "x | Q in u½Å | the cell's energy in eV above its own minimum, of B_i(+1) | of B_i(0). Brackets mark a point that the curve leaves out, as one charge's electrons are changing their state there or before it, and a dash one that wasn't obtained.", "points": ["-3.68 | -1.73 | 2.599 | 2.948", "-2.72 | -1.28 | 1.405 | 1.776", "-1.80 | -0.85 | 0.606 | 0.967", "-0.88 | -0.42 | 0.143 | 0.433", "0.00 | 0.00 | 0.000 | 0.125", "0.25 | 0.12 | 0.011 | 0.071", "0.50 | 0.24 | 0.045 | 0.032", "0.75 | 0.35 | 0.100 | 0.008", "1.00 | 0.47 | 0.178 | 0.000", "2.04 | 0.96 | 0.729 | 0.151", "3.05 | 1.44 | 1.608 | 0.622", "4.99 | 2.35 | 4.185 | 2.617"]}, "host_crystal": {"primitive_cell_Å": ["0.0000 1.7799 -1.7799", "-1.7799 -1.7799 0.0000", "0.0000 1.7799 1.7799"], "supercell_matrix": [[-3, 0, 3], [-3, 0, -3], [-3, -6, -3]], "nearest_image_Å": 10.7, "means_over_directions_in_r²SCAN": {"optical_permittivity": 5.78, "static_permittivity": 5.78}, "masses_of_one_band_and_valley_in_HSE06": {"electron": {"density_of_states": 0.48, "harmonic_mean": 0.37}, "hole": {"density_of_states": 0.61, "harmonic_mean": 0.33}}}, "notes_on_the_results": {"notes_with_values_in_HSE06_unless_they_name_another_method": ["This B_i(+1) lies 0.04 eV above the lowest that was found at that charge. The level between the two charges' lowest states is at 1.21 eV from the valence band's edge.", "In HSE06 and HISS the level stops moving along the line before it reaches the conduction band. An excited state, which an extended curve may follow, or other motions could still take it there, so this doesn't show that electrons are captured slowly."]}, "run_times": ["HSE06 relaxation and search for lower electronic states in our DFT code, 3 runs (217 atoms): 21 to 30 s each on one H100.", "HSE06 in our DFT code: both charges' relaxations, the points of both curves, and the searches for lower electronic states (217 atoms): 161 s on one H100.", "HSE06 relaxation of the perfect supercell, and band edges in the primitive cell, in our DFT code (216 atoms): 9 s on one H200.", "HSE06 electron–phonon couplings with the band edges in our DFT code (217 atoms): 144 s on one H100.", "DD-r²SCAN in our DFT code: both charges' relaxations, the points of both curves, and the searches for lower electronic states (217 atoms): 209 s on one H100.", "DD-r²SCAN relaxation of the perfect supercell, and band edges in the primitive cell, in our DFT code (216 atoms): 15 s on one H200.", "HISS in our DFT code: both charges' relaxations, the points of both curves, and the searches for lower electronic states (217 atoms): 192 s on one H100.", "HISS relaxation of the perfect supercell, and band edges in the primitive cell, in our DFT code (216 atoms): 27 s on one H200.", "r²SCAN in our DFT code: both charges' relaxations, the points of both curves, and the searches for lower electronic states (217 atoms): 950 s on 32 vCPUs (AMD EPYC 9755).", "r²SCAN relaxation of the perfect supercell, and band edges in the primitive cell, in our DFT code (216 atoms): 27 s on 32 vCPUs (Intel Xeon)."]}